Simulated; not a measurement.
{"formula": "Gd2O3", "space_group": "Ia-3", "property": "relaxed structure and ground state", "method": {"name": "RPBE", "program": "dft", "in_general": "The crystal is relaxed with density functional theory in a plane-wave PAW code, using RPBE, a GGA functional, with spin. DFT starts from a learned potential's guess (PET-MAD or PET-OMat) where that lies near the starting structure, and from the starting structure too where the guess goes far. A few collinear magnetic orders are tried wherever a moment survives, and the relaxation keeps the starting symmetry unless such an order lowers it. All this is at 0 K, for perfectly ordered crystals, without zero-point energy, spin–orbit coupling, a Hubbard U or long-range dispersion forces."}, "values": {"volume_Å3_per_atom": 16.41, "density_g_per_cm3": 7.34, "formation_energy_eV_per_atom": -3.303, "band_gap_eV": 3.19, "least_direct_gap_eV": 3.24, "magnetic_order": "ferrimagnetic", "net_spin_moment_μB_per_formula_unit": 0.0, "largest_atomic_spin_moment_μB": 6.81}, "structure": {"cell": {"a": 10.949}, "sites": [["Gd", "8a", 0, 0, 0], ["Gd", "24d", 0.2816, 0, 0.25], ["O", "48e", 0.0992, 0.1407, 0.6294]], "relaxed_in": "RPBE", "starting_structure": "a measured one from the Crystallography Open Database", "before_relaxation": {"space_group": "Ia-3", "cell": {"a": 10.811}, "sites": [["Gd", "8a", 0, 0, 0], ["Gd", "24d", 0.2793, 0, 0.25], ["O", "48e", 0.0986, 0.139, 0.624]]}}, "measured": ["Measured at 293 K: a = 10.811 Å (Delacotte et al., Chemistry of Materials, 2022; COD 4004084). The relaxed volume is 3.9% larger. In the measured cell, the relaxed fractional coordinates put every atom within 0.07 Å of its measured place."], "notes_on_the_results": {"notes": ["Relaxed Gd₂O₃: space group Ia-3, 40 atoms in the primitive cell, 16.41 Å³ per atom, 7.34 g/cm³", "Neighbours: Gd1 has 6 O at 2.36 Å [GdO₆ octahedron, angles 79 to 101°]. Gd2 has 6 O (2 at 2.32, 2 at 2.34 and 2 at 2.41 Å). O has 4 Gd at 2.32 to 2.41 Å. The shortest Gd–Gd distance is 3.63 Å.", "Formation energy: −3.303 eV per atom, from ferromagnetic hcp Gd (space group P6_3/mmc) and O₂ molecules.", "Magnetism: undecided, since the lowest states are too close to rank with confidence. One has a net moment of 3.5 μB per formula unit, and the results here are for another, which is ferrimagnetic, with no net moment. Its opposed Gd moments are equal, as in an antiferromagnet, and it counts as ferrimagnetic only because no symmetry relates their sites. Spins are opposed in 2/3 of the Gd1–Gd2 pairs at 3.63 Å and in 2/3 of the Gd2–Gd2 pairs at 3.65 Å. The moments within atomic spheres, whose radii are about 0.4 of each atom's shortest bond and so grow with it, are Gd1 6.81; Gd2 6.80 and −6.80 μB.", "This is the lowest state found from 54 collinear starts. On the structure relaxed from parallel spins, rougher runs with fewer k-points give the states these energies in meV per Gd, by the share of pairs that are opposed: this order (2/3 of Gd1–Gd2 at 3.63 Å, 2/3 at 4.12 Å and none of Gd1–Gd1 at 5.47 Å), −7.6; half of Gd1–Gd2 at 3.63 Å, half at 4.12 Å and 2/3 of Gd1–Gd1 at 5.47 Å, −7.4; half of Gd1–Gd2 at 3.63 Å, half at 4.12 Å and none of Gd1–Gd1 at 5.47 Å, −7.4; all of Gd1–Gd2 at 3.63 Å, all at 4.12 Å and none of Gd1–Gd1 at 5.47 Å, −5.5; parallel, 0. With the full k-points, and relaxed only where that promised a gain, this state lies 7.6 meV per Gd below parallel spins. Relaxing this order promised next to no gain, so its structure is the one to which the parallel start relaxed. The list leaves out further states, from −7.3 up.", "Band gap (RPBE): 3.19 eV, indirect, from H to Γ. Both edges belong to the spin of the positive moments. The least direct gap within one spin is 3.24 eV, at Γ."]}, "run_times": {"this_calculation": ["The learned potential PET-OMat, first guess at the structure, which DFT may not use (40 atoms): 10 s on 4 vCPUs (AMD EPYC).", "RPBE single point, 5 runs (40 atoms, spin-polarised): from 17 s to 74 s (both of those: 3×3×3 k-mesh, light settings) on 4 vCPUs, summing to 2.5 min.", "RPBE single point, 54 runs (spin-polarised): from 7 s (40 atoms, 3×3×3 k-mesh, light settings) to 2.6 min (40 atoms, 4×4×4 k-mesh) on 16 vCPUs, summing to 23 min.", "RPBE relaxation (40 atoms, 3×3×3 k-mesh, spin-polarised, 5 steps): 16 s on 16 vCPUs (AMD EPYC).", "RPBE single point with band energies, 2 runs (40 atoms, 4×4×4 k-mesh, spin-polarised): 48 s (bands at 22 k-points) and 3.5 min (bands at 65 k-points) on 16 vCPUs (AMD EPYC).", "Together these used 7.6 vCPU-hours."]}}